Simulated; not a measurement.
{"formula": "CoGe2", "space_group": "C2/m", "property": "relaxed structure and formation energy", "method": {"name": "r²SCAN", "program": "dft", "known_error": "On alloys and other crystals with few anions or none in our tests, it missed measured formation enthalpies by 0.05 eV per atom and volumes by 1.5% on average. Its competing phases and elements may have used one too. Put on one zero, their energies agreed within 0.13 meV per atom in nine of ten, but about one magnetic run in fifty ended in another state."}, "notes": ["A learned potential took the relaxation's first steps, and DFT finished it. No distortion of lower symmetry was looked for, except any that an order of spins or orbitals brings, so the crystal may be unstable against one.", "The hull is built from a list of measured and predicted phases of these elements, in the same method. Most of those were relaxed by a learned potential and then loosely by DFT, which in a few left the potential's cell as it was.", "In our tests the cohesive energies of 22 transition metals missed by 0.4 eV per atom on average, and a compound carries its elements' errors in proportion.", "The states at the Fermi level are averaged over about 0.1 eV.", "A label such as Ge1 counts that element's sites, in the structure's order.", "The formation energy is relative to ferromagnetic fcc Co (lower in r²SCAN than its usual form) and diamond Ge.", "r²SCAN puts the magnetic metals Cr, Fe and Co too low in energy beside many of their compounds, so one that has been made can seem unstable, most of all where that element is among its competing phases. In our tests, the formation energies of CoSb, Co₂P, Zr₂Co, HfCo₂, FeGe, FeSi and Cr₃Si lay about 0.1 to 0.2 eV per atom above measured ones, but those of Pt's alloys with Cr or Fe (CrPt₃, FePt, FePt₃ and Fe₃Pt) lay about as far below."], "structure": {"cell": {"a": 8.32, "b": 3.394, "c": 7.014, "beta": 120.23}, "sites": [["Co", "4i", 0.1515, 0, 0.1915], ["Ge", "4i", 0.165, 0, 0.5588], ["Ge", "4i", 0.4041, 0, 0.1072]], "relaxed_in": "r²SCAN", "before_relaxation": {"source": "a calculated one from the Alexandria database", "space_group": "C2/m", "cell": {"a": 8.46, "b": 3.401, "c": 7.094, "beta": 120.28}, "sites": [["Co", "4i", 0.1508, 0, 0.1913], ["Ge", "4i", 0.1639, 0, 0.5589], ["Ge", "4i", 0.4053, 0, 0.1104]]}}, "values": {"formation_energy_eV_per_atom": 0.045, "energy_above_hull_meV_per_atom": 115, "cohesive_energy_eV_per_atom": 4.12, "band_gap_eV": 0.0, "states_at_fermi_level_per_eV_per_atom": 0.5, "unenhanced_sommerfeld_coefficient_mJ_per_K2_per_mol_of_atoms": 1.17, "density_g_per_cm3": 7.92, "volume_Å3_per_atom": 14.26, "magnetic_order": "none", "dimensions_of_bonding": 3, "is_polar": false, "nearest_neighbours_Å": {"Co–Ge": 2.36}, "neighbours": {"Co": "8 Ge at 2.36 to 2.55 Å and 1 Co at 2.60 Å", "Ge1": "3 Co (2 at 2.36 and 1 at 2.52 Å) and 3 Ge (1 at 2.44 and 2 at 2.60 Å)", "Ge2": "5 Co (1 at 2.45, 2 at 2.50 and 2 at 2.55 Å) and 3 Ge (1 at 2.69 and 2 at 2.80 Å)"}, "lowest_mixture_of_other_formulas": [{"formula": "CoGe", "space_group": "Pnma", "share_of_atoms": 0.667, "formation_energy_eV_per_atom": -0.104, "structure_is_by_analogy": true}, {"formula": "Ge", "share_of_atoms": 0.333}], "energy_above_that_mixture_meV_per_atom": 115}, "measured": ["Measured on CoGe2 (phase not stated): band gap 0 eV (metallic, no gap).", "Measured on CoGe2 (face-centered orthorhombic): density 7.5 g/cm³."], "notes_on_the_results": {"notes": ["Another structure of this formula, one from the Materials Project in space group Cmce, lies 55 meV per atom below the crystal. That structure has a formation energy of −0.010 eV per atom and 14.1 Å³ per atom, and is listed with 12 atoms in its primitive cell. On its own mesh of k-points, that structure's gap is zero in r²SCAN. The Materials Project or the COD lists a sample in that space group.", "No lower state came from starting with parallel or opposed spins."]}, "run_times": {"relaxation_and_ground_state": ["The learned potential PET-OMat, first guess at the structure, which DFT may not use (6 atoms): 6 s on 4 vCPUs (AMD EPYC).", "r²SCAN single point, 10 runs (6 atoms): from 7 s (400 k-points, light settings) to 19 s (1,080 k-points) on 4 vCPUs (AMD EPYC), summing to 2.1 min.", "r²SCAN single point, 4 runs (12 atoms, spin-polarised, light settings): from 11 s (200 k-points) to 15 s (240 k-points) on 16 vCPUs (AMD EPYC), summing to 52 s.", "r²SCAN relaxation, 2 runs (6 atoms): 11 s (432 k-points, 8 steps) and 17 s (1,080 k-points, 6 steps) on 16 vCPUs (AMD EPYC).", "r²SCAN single point with band energies (6 atoms, 540 k-points, bands at 734 k-points): 12 s on 16 vCPUs (AMD EPYC).", "Together these used 33 vCPU-minutes."]}}